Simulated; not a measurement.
{"formula": "C15H21NO2", "space_group": "P-1", "property": "refractive index and optical absorption", "method": {"name": "r²SCAN+rVV10 by independent particles, moved to HSE06's gap, without excitons, local fields, phonons or spin–orbit coupling", "program": "dft", "known_error": "In our tests on three crystals of molecules or rare-gas atoms the refractive index was 6 to 9% too high, partly because their relaxed cells are denser than the measured ones."}, "notes": ["Local fields, which are strong in a molecule or a molecular ion, would lower the index most along its bonds, and can halve the birefringence, though they hardly changed a carbonate's.", "The onsets rest on HSE06's gap, which is too narrow in such crystals, and leave out excitons, which lower a real edge and so take back much of that error, or reverse it. In our two tests, that gap lay 0.3 and 0.4 eV above the measured edge of absorption.", "The remaining notes are on the crystal's structure and ground state.", "In a crystal of molecules, the gap in r²SCAN+rVV10 was typically 35 to 45% narrower than by G₀W₀ in our tests."], "structure": {"cell": {"a": 6.003, "b": 10.917, "c": 11.116, "alpha": 118.12, "beta": 101.68, "gamma": 90.8}, "sites": [["C", "2i", 0.0131, 0.1266, 0.2924], ["C", "2i", 0.0507, 0.7266, 0.6819], ["C", "2i", 0.0657, 0.1323, 0.4363], ["C", "2i", 0.0389, 0.3545, 0.0305], ["C", "2i", 0.0945, 0.7102, 0.8133], ["C", "2i", 0.083, 0.338, 0.1494], ["C", "2i", 0.1814, 0.3059, 0.6942], ["C", "2i", 0.1823, 0.6775, 0.053], ["C", "2i", 0.1892, 0.9867, 0.8032], ["C", "2i", 0.2164, 0.0896, 0.2239], ["C", "2i", 0.2507, 0.2501, 0.5534], ["C", "2i", 0.2789, 0.3761, 0.5313], ["C", "2i", 0.3157, 0.7433, 0.8985], ["C", "2i", 0.3592, 0.7269, 0.0174], ["C", "2i", 0.4851, 0.1974, 0.5674], ["H", "2i", -0.0227, 0.6465, 0.3084], ["H", "2i", 0.0944, 0.8568, 0.5295], ["H", "2i", 0.1166, 0.0314, 0.4226], ["H", "2i", 0.1527, 0.219, 0.7146], ["H", "2i", 0.134, 0.0888, 0.8261], ["H", "2i", 0.1714, 0.466, 0.4141], ["H", "2i", 0.2165, 0.6637, 0.1451], ["H", "2i", 0.178, 0.3938, 0.0042], ["H", "2i", 0.1682, 0.0733, 0.1167], ["H", "2i", 0.2476, 0.9879, 0.9035], ["H", "2i", 0.2565, 0.3652, 0.2136], ["H", "2i", 0.3152, 0.3848, 0.78], ["H", "2i", 0.2668, -0.0087, 0.2173], ["H", "2i", 0.3172, 0.6264, 0.6287], ["H", "2i", 0.3339, 0.9728, 0.7546], ["H", "2i", 0.3655, 0.1693, 0.2811], ["H", "2i", 0.4549, 0.7808, 0.8708], ["H", "2i", 0.3826, 0.7153, 0.3594], ["H", "2i", 0.4787, 0.1227, 0.6066], ["H", "2i", 0.4672, 0.8542, 0.5331], ["H", "2i", 0.532, 0.7531, 0.0824], ["O", "2i", 0.2464, 0.7066, 0.6258], ["O", "2i", 0.4234, 0.4784, 0.6176], ["N", "2i", 0.143, 0.3777, 0.4204]], "relaxed_in": "r²SCAN+rVV10", "starting_structure": "a measured one from the Crystallography Open Database"}, "values": {"refractive_index_at_long_wavelengths": 1.68, "electronic_permittivity": 2.84, "refractive_index_at_589_nm": 1.71, "refractive_index_at_589_nm_by_polarisation": {"at 44° from b": 1.59, "at 39° from a": 1.74, "at 39° from c": 1.79}, "birefringence_at_long_wavelengths": 0.18, "birefringence_at_589_nm": 0.2, "abbe_number": 38, "onset_of_direct_absorption_at_1_per_μm_eV": 5.62, "onset_above_band_gap_eV": 0.01, "onset_of_direct_absorption_at_10_per_μm_eV": 5.76, "direct_absorption_at_589_nm_per_μm": 0, "efficiency_of_an_ideal_solar_cell_0.5_μm_thick_by_direct_absorption_percent": 0.0}, "ground_state": {"method": "r²SCAN+rVV10", "program": "dft", "energy_above_hull_meV_per_atom": 106, "magnetic_order": "none"}, "notes_on_the_results": {"notes": ["Every transition is moved up by 0.89 eV, which makes the least direct gap 5.62 eV, as in HSE06. That is also its band gap.", "The transition across r²SCAN+rVV10's least direct gap, at Γ, is weak: its Kane energy 2|p|²/m is 0.17 eV, as a mean over polarisations. The first transition at that point whose mean Kane energy is 1 eV or more lies 0.08 eV higher.", "Some polarisation reaches 1 per μm at 5.62 eV, and at 5.80 eV all of them do, a spread of 0.18 eV. The first polarisation lies at 29° from c and the last at 38° from b, 80° apart.", "Up to 13 eV, the mean ε₂, smoothed by 0.1 eV, has a peak of 4.8 at 6.0 eV.", "The remaining notes are on the crystal's structure and ground state.", "Its volume ends 8% smaller than in the measured structure from which it began. The calculation leaves out thermal and zero-point expansion."]}, "run_times": {"this_property": ["HSE06 single point with band energies (78 atoms, 12 k-points, bands at 7 k-points): 26 s on 32 vCPUs (Intel Xeon).", "r²SCAN+rVV10 single point with independent-particle optics (78 atoms, 36 k-points, 18-point k-mesh for the optics, 265 bands, k·p interpolation between the k-points): 71 s on 16 vCPUs (Intel Xeon).", "r²SCAN+rVV10 single point with independent-particle optics (78 atoms, 36 k-points, 1 k-point for the optics, 117 empty bands): 65 s on 16 vCPUs (Intel Xeon).", "Together these used 50 vCPU-minutes."]}}